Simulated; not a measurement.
{"formula": "Hf2Zn3", "space_group": "Cmcm", "property": "optical response and colour of a metal", "method": {"name": "r²SCAN", "program": "dft", "known_error": "In our tests on 21 metals, its reflectance near 633 nm missed the measured one by 4 percentage points in the median, but by 19 to 28 in copper, TiN and AuAl₂, and in an earlier test by 38 in VN."}, "notes": ["The spectrum is that of independent particles, without local fields or spin–orbit coupling. The free electrons' damping isn't calculated, but taken as 0.1 eV. The transitions between bands are smeared by 0.1 eV, and their lifetimes, which would smooth peaks and dips, are left out.", "A reflectance is a flat surface's at normal incidence, and the colour is that of its mirror reflection in daylight. They and ε are means over polarisations. The film is free-standing and has that mean ε, and the sunlight is AM1.5G. The sphere is far smaller than the wavelength, and a value for a range is a mean over photon energy.", "The lowest plasmon is taken as the first energy at which ε₁ rises through zero with an ε₂ under 2, or under 5 if that zero is sharp. The strongest peak of energy loss can lie far higher. Over 8 eV ε₁ often grazes zero, so the plasmon can be many eV wide, and another zero could have counted. Its energy hasn't been tested against measurement."], "structure": {"cell": {"a": 3.201, "b": 25.598, "c": 4.194}, "sites": [["Hf", "4c", 0, 0.0732, 0.25], ["Hf", "4c", 0, 0.7845, 0.25], ["Zn", "4c", 0, 0.3804, 0.25], ["Zn", "4c", 0, 0.4762, 0.25], ["Zn", "4c", 0, 0.6722, 0.25]], "relaxed_in": "r²SCAN", "starting_structure": "a calculated one from the Alexandria database"}, "values": {"unscreened_plasma_energy_of_free_electrons_eV": 3.9, "least_unscreened_plasma_energy_over_polarisations_eV": 2.37, "polarisation_of_plasmon_and_onset": "along a", "lowest_plasmon_eV": 16.3, "interband_onset_eV": null, "reflectance_percent": {"450 nm": 41, "550 nm": 42, "633 nm": 48, "650 nm": 50}, "permittivity_at_633_nm": {"ε1": -1.0, "ε2": 13}, "interband_ε2": {"0.5 eV": 61, "0.75 eV": 40, "1 eV": 25, "1.25 eV": 17, "1.5 eV": 17, "2 eV": 12, "3 eV": 10, "5 eV": 11}, "plasmonic_quality_−ε1/ε2_at_633_nm": 0.08, "colour_CIELAB": {"L*": 72, "a*": 3, "b*": 2, "C*": 4}, "sunlight_absorbed_by_an_opaque_piece_percent": 46, "daylight_through_a_10_nm_film_percent": 36, "width_of_hyperbolic_range_eV": 0.0, "absorption_of_a_small_sphere_in_water_um2_per_um3": {"400 to 700 nm": 19, "700 to 1350 nm": 7.3}, "mean_interband_ε2_from_800_to_2500_nm": 29}, "ground_state": {"method": "r²SCAN", "program": "dft", "energy_above_hull_meV_per_atom": 22, "magnetic_order": "none"}, "notes_on_the_results": {"notes": ["The free electrons' plasma energy is 3.90 eV (5.0 along a, 2.4 along b and 3.8 along c). The plasmon is given for light polarised along a, where the crystal conducts best. That polarisation's ε₁ first rises through zero at 2.89 eV, but with an ε₂ of 9.5 that is too damped to count as a plasmon. The lowest zero that is sharp, or has little loss, is the plasmon at 16.30 eV.", "Up to 8 eV, the mean ε₂ of the transitions between bands has a local peak of 12 at 5.2 eV. For light polarised along a, the ε₂ of the transitions between bands is already over 1 at 0.3 eV, the lowest energy that is looked at, so no onset is given. A clear window, in which it stays under 1 just above the plasmon, is looked for only where the plasmon lies under 5 eV.", "At 633 nm, by axis, ε is −4.0 + 13i along a, 0.92 + 11i along b and −0.11 + 15i along c. Depending on the polarisation, it reflects 54% along a, 42% along b and 49% along c, a contrast of 12 points.", "The absorption of a small sphere of it in water has no strong, clear peak between 0.5 and 5 eV, but rises to 40 μm² per μm³ by 5 eV. The sphere's plasmon needs ε₁ near −3.5 and a small ε₂.", "From 1.30 eV to 2.89 eV, ε₁ is negative for one polarisation and positive for another, and that is the widest of several such stretches. But to count as hyperbolic it has to be larger in size than ε₂ in both, and no such range is 0.05 eV wide. Within that stretch it comes nearest at 2.07 eV, where ε is −2.4 + 12i along a, 2.0 + 11i along b and 0.41 + 13i along c."]}, "run_times": {"this_property": ["r²SCAN single point with independent-particle optics (10 atoms, 495 k-points, 72 empty bands, k·p interpolation between the k-points): 43 min on 4 vCPUs (Intel Xeon 6975P-C)."]}}